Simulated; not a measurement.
{"formula": "TlFeBr4", "space_group": "I4_1/amd", "property": "magnetic ground state among collinear orders", "method": {"name": "r²SCAN+U+rVV10 (U = 2.5 eV on Fe)", "program": "dft", "known_error": "On oxides and halides with a U in our tests, it told rightly whether a magnet has a net moment or is an antiferromagnet in 158 of 184, missed measured ordered moments by 0.3 μB on average, and gave an order to 10 of 11 that really have none. Its competing phases and elements may have used any of our builds. Put on one zero, their energies agreed within 0.13 meV per atom in nine of ten, but about one magnetic run in fifty ended in another state."}, "notes": ["The moments are spins alone, and a site's is that within a sphere whose radius is about 0.4 of its atom's shortest bond.", "The values with spin–orbit coupling rest on a further run, with no atom moved and the spins started along c. All the others leave it out.", "In our tests on five chlorides and bromides, the gap in r²SCAN with a U was up to 1.5 eV too narrow."], "caution": "Some of these results are doubtful; see the notes after them.", "values": {"magnetic_order": "antiferromagnetic", "kind_of_order_is_decided_in_this_method": true, "net_moment_μB_per_formula_unit": 0.0, "site_moments_μB": {"Fe": [3.88, -3.88], "Br": [0.13, -0.13]}, "with_spin_orbit": {"sizes_of_spin_moments_μB": {"Fe": 3.87}}, "without_it_on_the_same_k_points": {"sizes_of_spin_moments_μB": {"Fe": 3.88}}, "list_of_orders": [{"order": "the ground state's order (spins opposed in 1/4 of the Fe–Fe pairs at 5.53 Å)", "energy_meV_per_magnetic_atom": -7.7}, {"order": "spins opposed in 3/4 of the Fe–Fe pairs at 5.53 Å", "energy_meV_per_magnetic_atom": -7.6}, {"order": "spins opposed in all of the Fe–Fe pairs at 5.53 Å", "energy_meV_per_magnetic_atom": -4.0}, {"order": "spins opposed in half of the Fe–Fe pairs at 5.53 Å", "energy_meV_per_magnetic_atom": -3.7}, {"order": "parallel spins", "energy_meV_per_magnetic_atom": 0}]}, "structure": {"origin_choice": 2, "cell": {"a": 10.216, "c": 8.452}, "sites": [["Tl", "4a", 0, 0.75, 0.125], ["Fe", "4b", 0, 0.25, 0.375], ["Br", "16h", 0, 0.0661, 0.2078]], "relaxed_in": "r²SCAN+U+rVV10 (U = 2.5 eV on Fe)", "starting_structure": "a calculated one from the Alexandria database"}, "ground_state": {"method": "r²SCAN+U+rVV10", "program": "dft", "energy_above_hull_meV_per_atom": 44}, "notes_on_the_results": {"notes": ["By their coarse meshes of k-points, the list's energies can be several meV off.", "Another structure of this formula, a measured one (COD 8103981) in space group Pnna, lies 37 meV per atom below the crystal.", "Spins are opposed in 1/4 of the Fe–Fe pairs at 5.53 Å. The spins form (101) layers 1.6 to 4.9 Å apart, two up and two down.", "This is the lowest state found from six collinear starts. The list's distances and energies, per Fe, are from rougher runs with fewer k-points, on the structure relaxed from parallel spins. With the two compared states relaxed and with the full k-points, this state lies 6.7 meV per Fe below parallel spins. The list leaves out the state without moments, which lies at +3766."]}}